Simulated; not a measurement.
{"film": "amorphous Ga₂O₃", "defect": "a proton", "series": "Protons in whole cells of amorphous In–Ga–Zn oxides, from film to film", "method": "Plane-wave PAW DFT in our DFT code, at the one k-point (¼, ¼, ¼) and at the film's own fixed lattice. r²SCAN found the structures, with the middle of a smooth cutoff at 330 eV in the searches and then at 540 eV. HSE06, DD-PBE0 and HISS are single points at those structures, at 510 eV. DD-PBE0 has 1/ε∞ = 0.307 of exact exchange, by the film's calculated ε∞, and HISS is a double range-separated hybrid. An even number of electrons was relaxed without spin, and then tested for a lower magnetic state in r²SCAN, but not in the hybrids. \"HSE06, relaxed\" has each structure converged again in HSE06. The search alone was at the k-point (½, ½, ½). A site is named by the metals about its O in the perfect film. The proton was relaxed from three starts on every O, and from more on the lower ones, with no anneal of the film. The hydride was relaxed in holes throughout the cell, and again about the lowest. A minimum or a hop wasn't kept if its atoms that move over 0.5 Å are 20 or more, and form a chain across the cell, and so join their own images. A glass can relax for good when it's disturbed. So at low or limiting minima the defect was undone and the film relaxed, and any gain of over 0.05 eV was added back there, and at each minimum that is nearer to that film than to the first. That test can miss a gain, so a low site may still owe some of its depth to one. It can also find a gain that a form hadn't taken, which puts that form too high. At −1, H was also searched throughout the cell as a hydroxyl beside two electrons that metals trap, mostly by drawing two metals together as the O between them made way. That search was at (¼, ¼, ¼), and passed over any form whose undoing left the glass itself lower. Each such form has its own correction for images. It had no hops, so how fast it arises is unknown. The table's energies are r²SCAN single points at 540 eV on the search's structures. An O's lowest minimum may also be one that the search for hops came upon, and the low sites were searched hardest. The cell's lowest were relaxed again at 540 eV. A linear fit of ours, of the hybrids' energies to interatomic distances, then picked any further minima of charge +1 that a hybrid might put under the lowest, and up to three of those were converged too. One was passed over if it lay in another relaxed film, or if its own or a neighbour's undoing showed a gain in r²SCAN, or by that fit one of over half its depth in a hybrid. No value is the fit's. A formation energy has the Fermi level at the same method's conduction edge, with the atoms at rest, counts O from ½O₂ and H from ½H₂, and has Kumagai and Oba's correction for a charge's images, as the mean over the cell's converged structures at that charge. The level is the Fermi level at which the lowest forms that were found at the two charges tie, wherever they lie in the cell. It's counted from that edge, so one in the gap is negative. Lengths, charges and harmonic wavenumbers are r²SCAN's. In, Ga and Zn count as bonded to O within 2.65, 2.35 and 2.5 Å, and to H within 2.45, 2.2 and 2.25. A bond to O is broken or made if it passes that by 0.15 Å on both sides.", "film's_making": "The film is modelled by 8 cubic, periodic and stoichiometric cells of 180 atoms, with no surface and no hydrogen of their own. A learned potential cooled each from a melt, at 10 K/ps from 1,900 to 700 K, at no pressure. r²SCAN relaxed the cells to zero pressure, though a cube keeps a shear stress of about 1 GPa, and aged them: it put a vacancy (neutral, and +2) or a proton at each O, or a hydride beside each metal atom, relaxed, undid that and relaxed again, and kept any form that was over 0.04 eV lower with no O–O or metal–metal bond. A wider search can still find lower ones. A sputtered or ALD film isn't made so, and its structure may differ.", "known_errors": "In six cells of different compositions, r²SCAN's search for the proton went on with more starts at every O and about 70% more hops, which lowered the lowest site in one, by 0.06 eV. An anneal by a learned potential, of 32 ps at up to 900 K, then led to a deeper site in two, by 0.12 and 0.18 eV (9 and 15% of the long-range barrier), or in all six, by up to 0.5, if changes that span the cell count. None of those cells was of lowered density. Some of a site's depth in a hybrid may be a gain of the film's that r²SCAN lacks. The remaining tests were of defects at single sites in such films. Forms in five compositions were relaxed again in cells eight times as large, in r²SCAN at the lower cutoff and with no new search. Some bare vacancies then gave their electrons to the band, and fell by 0.4 to 1.5 eV (30% of r²SCAN's gap or more), so the small cell can hold forms that a film wouldn't. They were all three neutral ones whose filled level lay within 0.3 eV of the conduction edge, three of 13 from there to 0.7, and seven of nine at +1 within 0.6, but none of 13 deeper forms. With electrons kept at the defect, 39 levels moved by 0.05 eV (root mean square; 4% of that gap), and 81 formation energies by 0.06, but 20 others, in which more than five atoms move over 0.5 Å, by 0.18 (15%). At the same structures, 16 r²SCAN levels differed in VASP by 0.04 eV, and 40 formation energies by 0.07 (root mean squares; 3 and 5% of the gap). From each method's conduction edge, 29 levels lay on average 0.57 eV higher in r²SCAN than in the RPA with G₀W₀'s edge, and 0.40 higher in HSE06 (19 and 14% of G₀W₀'s gap). DD-PBE0's and HISS's differed from the RPA's by 2 and 5% of it (root mean squares), though their gaps are 17% wider. Those tests were made before the hydroxyl was searched at −1. With about twice the starts its energy stayed within 0.05 eV at 17 of 24 sites, fell at six, by up to 0.3 eV (about 25% of r²SCAN's gap), and rose at one, by 0.4. A site then also starts from the whole cell's other minima, which lowered about one in eight, by a median of 0.3 eV and up to 1.2. Others may be missed by as much. In cells eight times as large, 20 forms with two electrons trapped beside one H were relaxed again too. Five of the nine whose filled level lay over r²SCAN's conduction edge or within 0.3 eV of it gave them to the band, but none of 11 deeper ones. With their electrons kept, their levels moved by 0.05 eV (root mean square; 3% of r²SCAN's gap). With the hydroxyl, 13 r²SCAN levels differed in VASP by 0.02 eV (2% of the gap), and 11 lay on average 0.57 eV over the RPA's, HSE06's 0.36 over, DD-PBE0's 0.04 under and HISS's 0.06 over (19, 12, 1 and 2% of G₀W₀'s gap). The correction for images puts its whole charge at the H, which by a model of two point charges lowers its level by about 0.02 eV.", "lab_check": "We found no measured thermodynamic level or formation energy of this defect in an amorphous film, so those and their trends with composition are unchecked. r²SCAN and HSE06 make H a shallow donor in crystalline ZnO, In₂O₃ and β-Ga₂O₃, as H or muonium is observed to be, while DD-PBE0 and HISS put its (+1/−1) level 0.3 eV under β-Ga₂O₃'s conduction edge. In dense amorphous InGaZnO₄ each method makes the lowest H⁺ stabler than the lowest H⁻ up to the conduction edge, in all eight cells, and in HSE06 no neutral atom was stable at any of 58 sites, as measured carriers and muons imply. A hydroxyl beside two trapped electrons, which was searched after that check, is stabler than the cell's lowest H⁺ at the edge in one of them in DD-PBE0 and HISS, and in none in r²SCAN or HSE06. With no bar set, H⁻'s filled level there (at the 50 or so sites where it stood out from the valence band) was on average 27% shallower in HSE06 than a measured state that grows with H but may be OH's, and 3 to 6% deeper in HISS and DD-PBE0. Five of hydrogen's harmonic wavenumbers in crystalline ZnO and In₂O₃ were 5.3% from measured ones in r²SCAN (root mean square, with the stretches' anharmonicity taken out), which just misses our bar of 5%. HSE06's gap of amorphous InGaZnO₄ is 21% under measured ones, and DD-PBE0's and HISS's are 8 to 9% over.", "cell": {"name": "cell 1", "atoms": "Ga72 O108", "side_Å": 12.95, "film's_density_g/cm³": 5.26, "defects_per_cm³": "5e+20"}, "table_in_r²SCAN": {"columns": "the O and its metals; and at its lowest minimum, H's distances to that O and to the next in Å, the furthest move of an atom of the film in Å, and the energy. Energies are in eV, over the table's lowest.", "rows": ["72 Ga3 0.977 2.13 1.6 0.50", "73 Ga3 0.970 2.65 0.4 1.14", "74 Ga3 0.976 2.16 0.5 1.01", "75 Ga3 1.014 1.59 0.5 0.58", "76 Ga3 1.001 1.59 0.6 1.51", "77 Ga3 0.984 1.70 0.9 0.11", "78 Ga4 0.972 2.26 0.4 1.35", "79 Ga3 0.976 1.90 0.6 0.78", "80 Ga3 0.971 2.41 0.6 1.33", "81 Ga3 0.978 2.05 0.6 1.37", "82 Ga3 1.015 1.58 0.9 1.01", "83 Ga4 1.016 1.65 0.5 1.34", "84 Ga3 0.978 2.08 0.7 1.09", "85 Ga3 0.976 2.16 0.5 1.20", "86 Ga3 0.982 1.88 0.4 1.58", "87 Ga3 0.966 2.05 1.8 0.00", "88 Ga4 1.013 1.62 1.2 0.49", "89 Ga3 1.044 1.55 0.3 1.82", "90 Ga3 0.978 2.37 0.2 1.35", "91 Ga3 0.987 1.78 0.8 0.72", "92 Ga3 0.988 1.89 0.3 1.24", "93 Ga3 1.025 1.59 0.3 1.23", "94 Ga3 0.974 2.20 0.6 0.52", "95 Ga3 1.004 1.57 0.7 0.89", "96 Ga3 0.995 2.02 0.4 1.26", "97 Ga3 0.988 1.98 0.7 0.90", "98 Ga3 0.997 1.60 0.8 0.97", "99 Ga3 0.981 1.71 1.0 0.68", "100 Ga3 1.027 1.60 0.6 0.84", "101 Ga3 0.976 2.26 0.3 1.46", "102 Ga3 0.980 2.07 0.2 1.08", "103 Ga3 0.975 2.47 0.4 1.14", "104 Ga3 0.971 2.40 0.2 1.23", "105 Ga3 1.013 1.55 0.3 0.92", "106 Ga4 1.031 1.44 1.3 0.76", "107 Ga2 0.979 2.25 0.2 0.45", "108 Ga3 0.999 1.69 0.6 1.02", "109 Ga3 0.968 2.27 0.6 1.02", "110 Ga3 1.007 1.65 1.0 1.01", "111 Ga3 0.994 1.63 0.4 1.55", "112 Ga3 1.007 1.76 0.8 1.25", "113 Ga3 0.985 1.67 1.5 0.59", "114 Ga3 0.969 2.75 0.3 1.18", "115 Ga3 0.975 2.15 0.3 1.13", "116 Ga3 0.971 2.25 0.2 1.01", "117 Ga3 0.987 1.77 1.0 1.00", "118 Ga3 0.985 1.86 0.6 1.15", "119 Ga3 0.977 2.32 0.2 1.43", "120 Ga3 0.987 1.79 0.4 1.19", "121 Ga3 0.997 1.61 0.6 0.69", "122 Ga3 0.973 2.34 1.1 0.75", "123 Ga3 0.979 2.02 0.3 1.48", "124 Ga3 0.969 2.36 0.4 0.76", "125 Ga3 1.003 1.59 1.1 0.66", "126 Ga3 0.992 1.99 0.6 1.51", "127 Ga4 0.979 1.76 0.3 1.14", "128 Ga3 0.965 2.48 1.1 0.42", "130 Ga3 1.018 1.68 0.4 1.50", "131 Ga3 0.974 2.59 0.9 1.01", "132 Ga3 0.988 1.79 0.6 0.55", "133 Ga3 0.972 2.89 1.0 0.93", "134 Ga3 0.968 2.56 0.4 0.59", "135 Ga3 0.977 2.08 0.4 1.02", "136 Ga3 0.974 2.47 0.4 1.02", "137 Ga3 0.981 1.82 0.4 1.37", "138 Ga3 0.972 2.02 0.3 0.86", "139 Ga3 0.966 2.82 0.9 0.86", "140 Ga3 0.979 2.37 0.3 1.29", "141 Ga3 0.997 1.76 0.5 1.13", "142 Ga3 0.990 1.64 1.0 1.37", "143 Ga4 0.978 2.06 0.4 1.60", "144 Ga3 0.985 1.63 0.4 0.85", "145 Ga3 0.978 1.86 0.5 1.45", "146 Ga3 0.985 1.86 0.5 1.11", "147 Ga3 0.984 2.08 0.4 1.23", "148 Ga3 0.976 2.07 0.6 1.46", "149 Ga3 0.978 1.72 0.7 0.56", "151 Ga3 0.968 2.42 0.4 0.62", "152 Ga3 0.984 2.26 0.2 1.60", "153 Ga3 0.972 2.55 0.4 1.30", "154 Ga3 0.999 1.78 0.3 1.22", "155 Ga3 0.968 2.20 0.4 0.85", "156 Ga3 0.999 1.64 0.6 1.25", "157 Ga3 0.973 2.50 0.4 1.20", "158 Ga3 0.988 1.97 0.4 0.38", "159 Ga4 0.987 1.71 0.5 0.74", "160 Ga3 0.997 1.66 0.6 1.33", "161 Ga3 0.976 1.95 0.6 0.73", "162 Ga3 0.981 1.95 1.1 0.96", "163 Ga3 0.974 2.19 0.3 1.50", "165 Ga3 0.986 1.74 0.3 1.09", "166 Ga3 0.971 2.12 0.4 0.99", "167 Ga4 0.998 1.64 0.4 0.96", "168 Ga3 1.025 1.52 0.9 1.41", "169 Ga3 1.053 1.39 0.4 0.70", "170 Ga3 0.985 2.03 0.7 1.12", "171 Ga3 0.984 1.98 0.4 1.14", "172 Ga3 1.000 1.68 1.6 0.33", "173 Ga3 0.999 1.57 0.6 0.99", "174 Ga3 0.976 2.37 0.9 1.53", "175 Ga3 0.971 2.37 0.5 0.84", "176 Ga4 0.998 1.59 0.4 1.18", "177 Ga3 0.969 2.76 0.3 0.95", "178 Ga3 0.976 2.34 0.4 1.13", "179 Ga3 0.970 2.39 0.2 1.69"], "mean_eV": 1.04, "standard_deviation_eV": 0.35, "mean_by_metals_eV": {"Ga3": "1.04 at 95 sites", "Ga4": "1.06 at 9 sites"}}, "O_on_which_no_minimum_was_kept": {"Ga3": 3}, "cell's_gap_eV": {"r²SCAN": 2.5, "HSE06": 3.66, "DD-PBE0": 4.97, "HISS": 4.72, "HSE06, relaxed": 3.69}, "lowest_at_charge_+1": [{"site": "O 87 (Ga3)", "its_metals_in_the_perfect_film_(and_how_many_O_each_has)": "Ga at 1.83 Å (4 O), Ga at 1.88 Å (6 O), Ga at 2.05 Å (6 O)", "hydrogen_is": "a hydroxyl", "hydrogen": [{"nearest_O_Å": 0.965, "next_O_Å": 2.05, "between_those_O_Å": 2.89, "nearest_O's_metals": "Ga at 1.89 Å (5 O), Ga at 2.00 Å (6 O)", "Bader_charge_e": 0.6}], "H's_wavenumbers_cm⁻¹": [3731, 921, 629], "film's_change": {"furthest_move": "Ga by 1.80 Å", "move_over_0.5_Å": "1 Ga and 2 O", "bonds_broken": "3 Ga–O", "bonds_made": "2 Ga–O"}, "atoms_within_3.5_Å_xyz": "H 0.00 0.00 0.00; O 0.68 -0.50 -0.47; O -1.82 0.93 -0.21; Ga 1.33 0.33 -2.04; Ga 2.30 -1.12 0.54; O -0.58 0.72 -2.55; O 0.97 -1.65 1.92; Ga -2.11 -0.02 -1.83; O 0.19 1.03 2.80; O 2.68 0.82 1.05; O -1.81 -0.87 2.30; Ga -2.62 0.59 1.45; Ga -0.12 -0.77 3.12; O 2.96 -0.46 -1.44; O 2.12 2.11 -1.49; Ga -1.88 2.68 -0.83; O -1.84 -1.77 -2.23", "formation_energy_eV": {"r²SCAN": -0.48, "HSE06": -0.24, "DD-PBE0": 0.29, "HISS": 0.14, "HSE06, relaxed": -0.21}, "notes": ["This site came from another search of the cell, after the anneal that the known errors mention, and was added once this one had ended. No hop from it or form at −1 about it was tried here, so the long-range barrier and D hold only once it's in equilibrium with the other sites."]}, {"site": "O 77 (Ga3)", "its_metals_in_the_perfect_film_(and_how_many_O_each_has)": "Ga at 1.83 Å (4 O), Ga at 1.98 Å (6 O), Ga at 2.11 Å (5 O)", "hydrogen_is": "a hydroxyl", "hydrogen": [{"nearest_O_Å": 0.984, "next_O_Å": 1.7, "between_those_O_Å": 2.66, "nearest_O's_metals": "Ga at 1.89 Å (4 O), Ga at 2.02 Å (6 O)", "Bader_charge_e": 0.61}], "H's_wavenumbers_cm⁻¹": [3335, 1208, 801], "film's_change": {"furthest_move": "O by 0.91 Å", "move_over_0.5_Å": "3 O", "bonds_broken": "1 Ga–O"}, "atoms_within_3.5_Å_xyz": "H 0.00 0.00 0.00; O -0.21 0.96 0.00; O -0.12 -1.69 0.14; Ga -0.09 1.66 1.75; Ga -1.84 1.08 -1.17; Ga -0.39 -1.55 1.95; Ga 1.67 -2.05 -0.44; O -1.83 -0.69 -1.93; O -0.21 0.11 2.81; Ga -1.19 -2.39 -1.28; O -2.98 0.48 0.43; O 2.19 -1.72 1.32; O 3.15 0.66 0.53; O 0.50 -2.23 -2.33; O -1.58 3.03 -0.57; O 1.61 2.31 2.05", "formation_energy_eV": {"r²SCAN": -0.37, "HSE06": -0.21, "DD-PBE0": 0.29, "HISS": 0.06, "HSE06, relaxed": -0.18}}], "lowest_H⁻_at_charge_−1,_from_174_starts": [{"hydrogen_is": "H on metal", "hydrogen": [{"nearest_O_Å": 2.387, "its_metals": "Ga at 1.52 Å (4 O)", "Bader_charge_e": -0.34}], "H's_wavenumbers_cm⁻¹": [2091, 800, 616], "film's_change": {"furthest_move": "O by 0.59 Å", "move_over_0.5_Å": "2 O", "bonds_broken": "1 Ga–O", "bonds_made": "1 Ga–O"}, "atoms_within_3.5_Å_xyz": "H 0.00 0.00 0.00; Ga -1.42 0.15 -0.52; O 2.24 -0.82 0.05; O 1.23 2.06 -0.08; O -1.06 -1.30 -1.92; O -0.89 -0.08 2.53; O -1.77 2.00 0.32; O -2.66 -0.76 0.70; Ga -1.26 1.69 2.02; Ga 1.33 1.79 -1.92; Ga 2.73 0.94 0.75; O 1.37 0.04 -2.73; O -0.54 2.12 -2.15; Ga 0.80 -0.32 3.23; Ga 2.80 -0.70 -1.72; O -3.04 0.45 -1.47; Ga 2.21 -2.26 1.27; O 2.34 0.42 2.54; Ga -0.18 -0.74 -3.42", "formation_energy_eV": {"r²SCAN": 0.5, "HSE06": 0.3, "DD-PBE0": -0.27, "HISS": -0.17, "HSE06, relaxed": 0.27}}, {"hydrogen_is": "H on metal", "hydrogen": [{"nearest_O_Å": 2.289, "its_metals": "Ga at 1.55 Å (3 O)", "Bader_charge_e": -0.45}], "H's_wavenumbers_cm⁻¹": [2028, 794, 638], "film's_change": {"furthest_move": "O by 0.81 Å", "move_over_0.5_Å": "2 O", "bonds_broken": "1 Ga–O", "bonds_made": "1 Ga–O"}, "atoms_within_3.5_Å_xyz": "H 0.00 0.00 0.00; Ga 0.80 1.25 0.44; O -1.47 -1.74 0.23; Ga -0.03 -1.92 1.51; Ga -0.39 -2.25 -1.19; O -0.32 2.54 -0.53; O 2.55 0.65 -0.09; O 1.19 -2.36 -0.14; O 0.41 1.61 2.25; O 1.36 -0.95 2.26; O 0.17 -1.18 -2.54; O -2.36 0.18 -1.59; Ga -1.96 1.84 -0.98; Ga 2.60 -1.18 -0.32; Ga -2.91 -0.52 0.21; O -2.58 1.35 0.74; O -1.05 -1.10 2.85; Ga 0.29 0.15 3.44", "formation_energy_eV": {"r²SCAN": 0.66, "HSE06": 0.46, "DD-PBE0": -0.08, "HISS": 0.08, "HSE06, relaxed": 0.43}}], "level_(+1/−1)_with_H⁻_alone_at_−1,_from_the_conduction_edge_eV": {"r²SCAN": 0.49, "HSE06": 0.27, "DD-PBE0": -0.28, "HISS": -0.12, "HSE06, relaxed": 0.24}, "methods_agree_on_its_sign": false, "lowest_hydroxyls_beside_two_trapped_electrons_at_charge_−1,_from_334_starts": [{"hydrogen_is": "a hydroxyl", "hydrogen": [{"nearest_O_Å": 0.964, "next_O_Å": 2.45, "between_those_O_Å": 2.62, "nearest_O's_metals": "Ga at 1.95 Å (3 O), Ga at 2.02 Å (5 O)", "Bader_charge_e": 0.6}], "trapped_electrons": {"in_a_bond_whose_level_is_mixed_with_r²SCAN's_highest_valence_state,_or_lies_under_it": "Ga with 3 O (and gains 0.55 e), Ga with 3 O (and gains 0.70 e)", "closest_of_those_metals": "Ga–Ga at 2.39 Å, against 3.27 in the perfect film"}, "H's_wavenumbers_cm⁻¹": [3790, 937, 488], "film's_change": {"furthest_move": "O by 2.67 Å", "move_over_0.5_Å": "3 O and 2 Ga", "bonds_broken": "4 Ga–O", "bonds_made": "1 Ga–O"}, "atoms_within_3.5_Å_xyz": "H 0.00 0.00 0.00; O -0.70 0.47 -0.46; O -0.54 -2.00 -1.31; Ga -0.39 2.35 -0.86; Ga -1.92 -0.73 -1.53; O -2.05 1.20 2.02; O -0.65 -1.13 2.83; O 0.91 2.12 2.20; Ga 1.47 2.81 0.57; Ga -2.93 1.46 0.41; Ga -2.29 -0.63 2.43; O -3.12 0.67 -1.33; Ga -0.55 -3.43 -0.22", "formation_energy_eV": {"r²SCAN": 0.31, "HSE06": 0.02, "DD-PBE0": -0.48, "HISS": -0.31, "HSE06, relaxed": 0.0}}, {"hydrogen_is": "a hydroxyl", "hydrogen": [{"nearest_O_Å": 0.964, "next_O_Å": 2.11, "between_those_O_Å": 2.91, "nearest_O's_metals": "Ga at 1.92 Å (6 O), Ga at 2.00 Å (5 O)", "Bader_charge_e": 0.6}], "trapped_electrons": {"of_the_highest_filled_level": "Ga with 3 O has 23% (and gains 0.63 e), Ga with 4 O has 17% (and gains 0.50 e)", "closest_of_those_metals": "Ga–Ga at 2.55 Å, against 4.83 in the perfect film"}, "H's_wavenumbers_cm⁻¹": [3758, 912, 561], "film's_change": {"furthest_move": "Ga by 1.93 Å", "move_over_0.5_Å": "1 Ga and 2 O", "bonds_broken": "2 Ga–O", "bonds_made": "2 Ga–O"}, "atoms_within_3.5_Å_xyz": "H 0.00 0.00 0.00; O 0.62 -0.59 -0.44; O -1.93 0.79 -0.29; Ga 1.24 -0.03 -2.18; Ga 2.17 -1.20 0.66; O 0.89 -1.66 2.07; O -0.66 0.56 -2.68; O 0.10 1.13 2.60; Ga -2.16 -0.18 -1.92; O 2.65 0.66 1.07; O -1.87 -0.93 2.25; Ga -2.72 0.45 1.38; O 2.04 1.93 -1.50; Ga -1.97 2.54 -0.86; O 2.96 -0.52 -1.46; Ga -0.23 -0.69 3.29", "formation_energy_eV": {"r²SCAN": 0.56, "HSE06": 0.3, "DD-PBE0": -0.21, "HISS": 0.03, "HSE06, relaxed": 0.27}}], "that_level_with_the_lower_of_H⁻_and_a_hydroxyl_beside_two_trapped_electrons_eV": {"r²SCAN": 0.4, "HSE06": 0.13, "DD-PBE0": -0.38, "HISS": -0.19, "HSE06, relaxed": 0.1}, "methods_agree_on_that_one's_sign": false, "notes": ["The defect was undone at 41 minima of charge +1, and the film gained under 0.05 eV at each, in r²SCAN."], "run_times": ["rough r²SCAN relaxations of a search, in our DFT code, 84 runs (180 to 181 atoms): 8 to 77 s each on one H200.", "r²SCAN single points at the search's sites, with the search for lower states, in our DFT code, 5 runs (181 atoms): 33 to 95 s each on one H200.", "rough r²SCAN relaxations of a search, in our DFT code (181 atoms): 19 s on one H100.", "r²SCAN single points at the search's sites, with the search for lower states, in our DFT code (181 atoms): 11 s on one H100.", "r²SCAN relaxation and single point, in our DFT code, 7 runs (180 to 181 atoms): 12 to 22 s each on one H200.", "single points in HSE06, DD-PBE0, HISS, with the search for lower states, in our DFT code, 10 runs (180 to 181 atoms): 37 to 51 s each on one H200.", "HSE06 relaxation and single point, in our DFT code, 7 runs (180 to 181 atoms): 20 to 25 s each on one H200.", "single points in r²SCAN, HSE06, DD-PBE0, HISS, with the search for lower states, in our DFT code (180 atoms): 126 s on one H200.", "single points in HSE06, with the search for lower states, in our DFT code (180 atoms): 99 s on one H200.", "the whole cell's rough r²SCAN force constants, by finite differences, in our DFT code, 7 runs (181 atoms): 124 to 140 s each on one H200.", "r²SCAN saddle search and single point, in our DFT code, 3 runs (181 atoms): 14 to 17 s each on one H200.", "HSE06 saddle search and single point, in our DFT code, 3 runs (181 atoms): 24 to 28 s each on one H200.", "the molecule H₂ in each method, in our DFT code (2 atoms): 47 s on one H200.", "r²SCAN relaxation and single point, in our DFT code, 2 runs (180 to 181 atoms): 22 to 23 s each on one H100.", "single points in HSE06, DD-PBE0, HISS, with the search for lower states, in our DFT code, 4 runs (180 to 181 atoms): 37 to 65 s each on one H100.", "HSE06 relaxation and single point, in our DFT code, 3 runs (181 atoms): 25 to 31 s each on one H100.", "the whole cell's rough r²SCAN force constants, by finite differences, in our DFT code (181 atoms): 192 s on one H100.", "r²SCAN force constants by finite differences, in our DFT code, 6 runs (181 atoms): 10 to 20 s each on one H200.", "r²SCAN force constants by finite differences, in our DFT code (181 atoms): 15 s on one H100.", "rough r²SCAN relaxations of a search, in our DFT code, 89 runs (180 to 181 atoms): 142 to 2,815 s each on 4 vCPUs (AMD EPYC, Intel Xeon).", "r²SCAN relaxation and single point, in our DFT code, 2 runs (181 atoms): 288 to 720 s each on 8 vCPUs (Intel Xeon).", "r²SCAN force constants by finite differences, in our DFT code, 2 runs (181 atoms): 418 to 525 s each on 8 vCPUs (AMD EPYC, Intel Xeon)."]}